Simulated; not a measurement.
{"series": "A vacancy on Zn's site in different crystals, at a charge of −2, as a scatterer of heat", "what_changes": "the host, in order of its own conductivity", "about": "These values are gathered from the members' own records, and the series may have further members that aren't given here. A pair of members is compared in the methods that have both. The methods disagree on it if two put it in opposite orders, each by more than any stated margin, and it's otherwise too close to tell if one is within that margin. Signs are counted likewise. A percentage is null where the mean size is within the margin. Agreement between methods doesn't show that they're right.", "quantities": [{"quantity": "the thermal resistivity that 1e20 defects per cm³ add at 300 K, in m K/kW", "methods_and_checks": ["Each value is from VASP's force constants in that method, our T-matrix for one defect, and phono3py's Boltzmann equation, with our own sum over the three lowest branches. HSE06 and PBEsol take part of their force constants from r²SCAN, so the three aren't independent. Scattering by free carriers is left out, and for dopants that give them the measured added resistivity is typically four times r²SCAN's. For other impurities r²SCAN's is typically off by a factor of 1.6, either way. Both missed our pass mark of 1.5. Defects nearly always lower the conductivity, so the tally of signs says little here."], "members": [{"member": "ZnTe", "r²SCAN": 42.2, "HSE06": 53.8, "PBEsol": 50.6}, {"member": "ZnSe", "r²SCAN": 31.2, "HSE06": 36.4, "PBEsol": 32.1}, {"member": "ordered InGaZnO4", "r²SCAN": 13.2, "HSE06": 12.6, "PBEsol": 13.8}, {"member": "ZnO", "note": "It's rough in every method, for a reason that its own record gives.", "r²SCAN": 24.1, "HSE06": 20.3, "PBEsol": 25.4}], "agreement": {"all methods": {"on_each_member's_sign": {"agree": 4, "disagree": 0}, "on_each_pair's_order": {"agree": 6, "disagree": 0}}, "HSE06 against r²SCAN": {"on_each_member's_sign": {"agree": 4, "disagree": 0}, "on_each_pair's_order": {"agree": 6, "disagree": 0}, "mean_difference": 3.1, "mean_absolute_difference_as_percent_of_the_mean_size": 19.2, "mean_absolute_difference_in_changes_between_members_as_percent_of_their_mean_size": 55.3}, "PBEsol against r²SCAN": {"on_each_member's_sign": {"agree": 4, "disagree": 0}, "on_each_pair's_order": {"agree": 6, "disagree": 0}, "mean_difference": 2.8, "mean_absolute_difference_as_percent_of_the_mean_size": 10.1, "mean_absolute_difference_in_changes_between_members_as_percent_of_their_mean_size": 25.3}}}, {"quantity": "the fall in the conductivity, as a mean over directions, at 300 K with 1e20 defects per cm³, in per cent", "methods_and_checks": ["Each value is from VASP's force constants in that method, our T-matrix for one defect, and phono3py's Boltzmann equation, with our own sum over the three lowest branches. HSE06 and PBEsol take part of their force constants from r²SCAN, so the three aren't independent. Scattering by free carriers is left out, and for dopants that give them the measured added resistivity is typically four times r²SCAN's. For other impurities r²SCAN's is typically off by a factor of 1.6, either way. Both missed our pass mark of 1.5. Defects nearly always lower the conductivity, so the tally of signs says little here."], "members": [{"member": "ZnTe", "r²SCAN": 43.5, "HSE06": 48.5, "PBEsol": 52.2}, {"member": "ZnSe", "r²SCAN": 36.8, "HSE06": 39.4, "PBEsol": 37.4}, {"member": "ordered InGaZnO4", "r²SCAN": 24.5, "HSE06": 24.2, "PBEsol": 24.3}, {"member": "ZnO", "note": "It's rough in every method, for a reason that its own record gives.", "r²SCAN": 52.3, "HSE06": 51.2, "PBEsol": 52.7}], "agreement": {"margin": 1.0, "all methods": {"on_each_member's_sign": {"agree": 4, "disagree": 0}, "on_each_pair's_order": {"agree": 5, "disagree": 0, "too_close_to_tell": 1}}, "HSE06 against r²SCAN": {"on_each_member's_sign": {"agree": 4, "disagree": 0}, "on_each_pair's_order": {"agree": 6, "disagree": 0}, "mean_difference": 1.55, "mean_absolute_difference_as_percent_of_the_mean_size": 5.7, "mean_absolute_difference_in_changes_between_members_as_percent_of_their_mean_size": 23.5}, "PBEsol against r²SCAN": {"on_each_member's_sign": {"agree": 4, "disagree": 0}, "on_each_pair's_order": {"agree": 5, "disagree": 0, "too_close_to_tell": 1}, "mean_difference": 2.38, "mean_absolute_difference_as_percent_of_the_mean_size": 6.3, "mean_absolute_difference_in_changes_between_members_as_percent_of_their_mean_size": 29.9}}}]}